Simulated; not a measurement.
{"formula": "CuNi2AsO6", "space_group": "R3", "property": "refractive index and optical absorption", "method": {"name": "r²SCAN+U by independent particles, moved to HSE06's gap, without excitons, local fields, phonons or spin–orbit coupling", "program": "dft", "known_error": "We have no test on magnets, and in our tests on 54 other crystals with direct gaps over 1.2 eV, it missed the refractive index measured below the gap by 3% on average."}, "notes": ["HSE06 can hold up moments and open a false gap in a compound that is really a metal, as many with one d electron or a mixed valence are.", "The onsets share the error of HSE06's gap. In our tests on 44 magnetic insulators of 3d metals, HSE06 missed the measured gap, mostly an edge of absorption, by 0.7 eV on average, and was usually too wide.", "The remaining notes are on the crystal's structure and ground state.", "r²SCAN binds monovalent Cu in oxides too weakly against divalent Cu and the metal, by about 0.1 eV for each Cu atom in our test against measurement. So it makes Cu₂O unstable against CuO and Cu, though the real one is stable.", "r²SCAN+U can choose the wrong magnetic order, or give one to a crystal that really has none."], "caution": "Some of these results are doubtful; see the notes after them.", "values": {"refractive_index_at_long_wavelengths": 3.16, "electronic_permittivity": 9.97, "refractive_index_at_589_nm": 1.31, "refractive_index_at_589_nm_by_polarisation": {"across c": 1.16, "along c": 1.59}, "birefringence_at_long_wavelengths": 0.235, "birefringence_at_589_nm": 0.434, "abbe_number": null, "onset_of_direct_absorption_at_1_per_μm_eV": 1.37, "onset_above_band_gap_eV": 0.03, "onset_of_direct_absorption_at_10_per_μm_eV": 1.38, "direct_absorption_at_589_nm_per_μm": 35, "efficiency_of_an_ideal_solar_cell_0.5_μm_thick_by_direct_absorption_percent": 32.6}, "structure": {"cell": {"a": 4.969, "c": 13.418}, "sites": [["Cu", "3a", 0, 0, 0], ["Ni", "3a", 0, 0, 0.2027], ["Ni", "3a", 0, 0, 0.7102], ["As", "3a", 0, 0, 0.5066], ["O", "9b", 0.0107, 0.7124, 0.5994], ["O", "9b", 0.0356, 0.3349, 0.1075]], "relaxed_in": "r²SCAN+U (U = 2.4 eV on Ni)", "starting_structure": "a calculated one from the Alexandria database"}, "ground_state": {"method": "r²SCAN+U", "program": "dft", "energy_above_hull_meV_per_atom": 72, "magnetic_order": "antiferromagnetic"}, "notes_on_the_results": {"notes": ["Every transition is moved up by 0.86 eV, which makes the least direct gap 1.37 eV, as in HSE06. The band gap in HSE06 is 1.34 eV, and without phonons nothing is absorbed between the two.", "The transition across r²SCAN+U's least direct gap is weak: its Kane energy 2|p|²/m is 0.05 eV, as a mean over polarisations (0.08 across c and 0.00 along c). No transition at that point up to 3.0 eV higher has a mean Kane energy of 1 eV. But absorption is strong just above that gap, so the transition across the least direct gap doesn't describe the edge.", "Up to 8 eV, the mean ε₂, smoothed, has peaks of 21 at 1.7 eV, 3.3 at 3.5 eV and 3.5 at 5.8 eV.", "Light of 589 nm lies above the direct gap, so the index there is the real part of a complex one, which we haven't tested and which can change fast with the wavelength. The mean index doesn't rise from 656 nm to 486, where it is 3.08 and 1.65, so it has no Abbe number.", "Sunlight (AM1.5G) offers 35.1 mA/cm² above the band gap of 1.34 eV, of which a film 500 nm thick on a mirror, with no reflection at its front, absorbs 34.1. With only the radiative loss of a perfect absorber with that gap, a film's efficiency would be 32.6%. That is as uncertain as the absorption near the edge.", "The shift exceeds the gap that it corrects, so the strength of the absorption near the edge is uncertain. Where that absorption is strong, the index is uncertain too, even at long wavelengths. In a magnet one shift for all transitions is crude, and those within an ion's own shell, which colour many such crystals, are missing.", "The remaining notes are on the crystal's structure and ground state.", "The crystal's relaxation began in space group P1 with 10 atoms in the primitive cell, and ended within 0.03 Å of the higher symmetry of space group R3.", "The crystal has moments on Cu, which has no U, and in our tests on such compounds the gap in r²SCAN+U was typically a third of HSE06's."]}, "run_times": {"this_property": ["HSE06 single point with band energies (20 atoms, 49 k-points, bands at 6 k-points, spin-polarised): 2.2 min on 16 vCPUs (AMD EPYC).", "r²SCAN+U single point with independent-particle optics, 2 runs (20 atoms, 216 k-points, spin-polarised): 78 s (1 k-point for the optics, 45 empty bands) and 51 min (68 empty bands) on 16 vCPUs (AMD EPYC).", "Together these used 14 vCPU-hours."]}}